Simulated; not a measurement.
{"formula": "CaPd3", "space_group": "Pm-3m", "property": "relaxed structure and formation energy", "method": {"name": "r²SCAN", "program": "dft", "known_error": "On alloys and other crystals with few anions or none in our tests, it missed measured formation enthalpies by 0.05 eV per atom and volumes by 1.5% on average. Its competing phases and elements may have used any of our builds. Put on one zero, their energies agreed within 0.13 meV per atom in nine of ten, but about one magnetic run in fifty ended in another state."}, "notes": ["A learned potential took the relaxation's first steps, and DFT finished it. No distortion of lower symmetry was looked for, except any that an order of spins or orbitals brings, so the crystal may be unstable against one.", "The hull is built from a list of measured and predicted phases of these elements, in the same method. Most of those were relaxed by a learned potential and then loosely by DFT, which in a few left the potential's cell as it was.", "In our tests the cohesive energies of 22 transition metals missed by 0.4 eV per atom on average, and a compound carries its elements' errors in proportion.", "The states at the Fermi level are averaged over about 0.1 eV.", "The formation energy is relative to fcc Ca and fcc Pd (ferromagnetic in r²SCAN, unlike the real metal; the moments lower that metal by about 10 meV per Pd atom)."], "values": {"formation_energy_eV_per_atom": -0.523, "energy_above_hull_meV_per_atom": 49, "cohesive_energy_eV_per_atom": 4.12, "band_gap_eV": 0.0, "states_at_fermi_level_per_eV_per_atom": 0.72, "unenhanced_sommerfeld_coefficient_mJ_per_K2_per_mol_of_atoms": 1.71, "density_g_per_cm3": 8.74, "volume_Å3_per_atom": 17.07, "magnetic_order": "none", "dimensions_of_bonding": 3, "is_polar": false, "nearest_neighbours_Å": {"Ca–Pd": 2.89}, "neighbours": {"Ca": "12 Pd at 2.89 Å [cuboctahedron]", "Pd": "4 Ca at 2.89 Å and 8 Pd at 2.89 Å [cuboctahedron]"}, "lowest_mixture_of_other_formulas": [{"formula": "Ca2Pd7", "space_group": "R-3m", "share_of_atoms": 0.75, "formation_energy_eV_per_atom": -0.507, "structure_is_by_analogy": true}, {"formula": "CaPd2", "space_group": "Fd-3m", "share_of_atoms": 0.25, "formation_energy_eV_per_atom": -0.716, "structure_is_from": "the Materials Project"}], "energy_above_that_mixture_meV_per_atom": 37}, "structure": {"cell": {"a": 4.087}, "sites": [["Ca", "1a", 0, 0, 0], ["Pd", "3c", 0, 0.5, 0.5]], "relaxed_in": "r²SCAN", "before_relaxation": {"source": "a calculated one from the Alexandria database", "space_group": "Pm-3m", "cell": {"a": 4.128}, "sites": [["Ca", "1a", 0, 0, 0], ["Pd", "3c", 0, 0.5, 0.5]]}}, "notes_on_the_results": {"notes": ["The crystal lies 49 meV per atom above another structure of this formula, one built by analogy with a form of CaNi₃, in space group R-3m. That structure has a formation energy of −0.571 eV per atom and 18.3 Å³ per atom, and is listed with 12 atoms in its primitive cell. On its own mesh of k-points, that structure's gap is zero in r²SCAN.", "The relaxed crystal is itself among the listed phases, one built by analogy with a form of EuPd₃.", "No lower state came from starting with parallel spins."]}, "run_times": {"relaxation_and_ground_state": ["The learned potential PET-MAD, first guess at the structure, which DFT may not use (4 atoms): 18 s on 4 vCPUs (AMD EPYC).", "r²SCAN single point, 4 runs (4 atoms): from 6 s (500 k-points, light settings) to 15 s (500 k-points, spin-polarised, light settings) on 4 vCPUs (Intel Xeon), summing to 43 s.", "r²SCAN relaxation, 2 runs (4 atoms): 9 s (9×9×9 k-mesh, 4 steps) and 20 s (3,456 k-points, 5 steps) on 4 vCPUs (Intel Xeon).", "r²SCAN single point with band energies (4 atoms, 686 k-points, bands at 140 k-points): 8 s on 4 vCPUs (Intel Xeon).", "Together these used 6.5 vCPU-minutes."]}}